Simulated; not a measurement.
{"title": "A matched pair for the selective deposition of HfO₂: Hf(MeCp)₂Me(OMe), with no inhibitor, on TaN(100) and on SiO₂", "precursor": "Hf(MeCp)₂Me(OMe) [methoxo(methyl)bis(methylcyclopentadienyl)hafnium]", "series": ["Selective deposition: Hf(MeCp)₂Me(OMe) [methoxo(methyl)bis(methylcyclopentadienyl)hafnium], with no inhibitor, on two surfaces. The first is each member in turn, and the second is amorphous SiO₂ with 4.1 OH per nm²", "Selective deposition: each precursor, with no inhibitor, on two surfaces. The first is bare cubic TaN(100), distorted, and the second is amorphous SiO₂ with 4.1 OH per nm²"], "method": "Plane-wave PAW DFT, on periodic slabs. Learned potentials quenched any glass and proposed the poses and paths, and r²SCAN+rVV10 refined the lowest, so it gives the structures, bond lengths and charges. The other functionals' energies are single points on those structures, with hybrids only where the slab has a gap. A lower pose or path may exist, and only a few sorts of first reaction were searched.", "known_errors": "Such calculations failed our test of whether they predict a measured selectivity. A kinetic rule, which we fixed beforehand, turned their energies into a call of growth on one surface, on the other, or with no selectivity. It was right for 22 of 50 published cases (44%), where always saying “no selectivity” is right for 25. Of the 25 selective cases it got 6 and had 3 backwards, and it called 9 of the other 25 selective. Where all the functionals agreed it was right for 19 of 38. On 24 further cases it got 11, as does that same guess. This tests the slabs, the energies and that rule together, and says nothing of any one energy's accuracy. The simpler comparisons of rates that are given here weren't tested themselves, and neither they nor the methods' agreement should be read as a forecast of whether or where a film grows. Each surface is one small, ideal patch, which is taken to stay as it is. A rate is that of the most reactive site that was found, however scarce, so a face with few such sites can seem as reactive as one with many. Steps, grain boundaries, dirt, later reactions, the precursor's decomposition in the gas and the growth of nuclei are left out, so a ratio of first steps' rates isn't a film's selectivity. This method's transition states missed our check against measurements: r²SCAN+rVV10 put 18 of 19, mostly of small molecules on silicon and metals, lower against the gas than experiments do, and was off by 0.38 eV on average (76% of their mean size, or 3.7 decades in a rate at 250 °C), and rev-vdW-DF2 by 0.30 eV (59%). A second check judged r²SCAN+rVV10's mean errors by pass marks that we fixed beforehand. Its measurements are mostly of small molecules, and its desorptions mostly of weakly bound ones, near 200 K. The 55 free-energy barriers to desorption from metals were 22% off, mostly too high, which passes, but is no better than guessing one value for all (rev-vdW-DF2 was 30% off, mostly too low, and misses). Without Au and Ag r²SCAN+rVV10's error is 32%, which would miss. The 31 on bare oxides and graphite were 18% off, which passes (rev-vdW-DF2 was 29% off, and misses). The 20 prefactors of desorption were 1.5 decades off, mostly too high, which only just passes, but is no better than guessing one value for all. The 16 free-energy barriers to a first reaction on metals were 26% off, mostly too low, which misses (rev-vdW-DF2 was 26% off, mostly too low, and misses). The 14 free-energy barriers to a layer's decomposition on metals were 51% off, mostly too high, which misses, and is no better than guessing one value for all (rev-vdW-DF2 was 50% off, and misses). The worst was four times too high, in a perfect layer that left its fragments no free site, and 3 more layers gave no value. The 10 chances that a precursor reacts at a collision were 4.2 decades off, too high in 8, which misses, and is no better than guessing one value for all (rev-vdW-DF2 was 4.0 decades off, too high in 8, and misses). About half of those references are our estimates from the dose that saturates a face, whereas the calculation is for its best site. The 12 chances that H₂ or CH₄ reacts at a collision with a metal were 1.6 decades off, too high in 12, which passes (rev-vdW-DF2 was 1.0 decades off, too high in 10, and passes). The 43 full layers' densities were 27% off, which misses. On metals the outcome was right for 42 of 43 molecules that react on heating, and 18 of 27 that leave whole, which misses. Another 5 of its slowest cases hadn't ended. No rate was checked for a precursor of Mo, Ru or Hf, on a native oxide, or for any precursor on a layer. The TaN(100) slab isn't in its lowest form. The values here count from the slab as it was prepared, unless they say otherwise. We didn't test whether a state has taken a lower form. Our TaN(100) has only three planes, which may be too few. The SiO₂ slab isn't in its lowest form. The values here count from the slab as it was prepared, unless they say otherwise.", "definitions": "Energies are electronic ones, in eV, with no zero-point term. A binding energy, a top and a reaction energy count from the surface and the molecule apart, and are negative where they lie lower. A reaction's top is its highest saddle, or what stands in for one, and its products may lie higher still. Its barrier is that top above the whole molecule's bound state, as it's given. No barrier was searched between that state and the gas or a path's start, so the desorption barrier is taken as the binding's size. A reaction's values are those of the site where its path was followed, and its product may lie lower at another. A table of the fastest reaction's rates takes each method's own fastest at each temperature. A star marks what is bound to the surface, and ·H a molecule or ligand that has taken up a hydrogen.", "rates": {"about": "Rates are by transition-state theory, from each named method's energies on r²SCAN+rVV10's structures, with a value for each temperature. The spread is the range of the methods' logarithms. rev-vdW-DF2 and optB88-vdW are close kin, so their agreement shows little. Gases are ideal, with their translation, rigid rotation, symmetry number and spin. Calculated vibrations are r²SCAN+rVV10's harmonic ones, of the whole molecule and of the surface's light atoms that it engages. A small imaginary one counts as real, and any under 50 cm⁻¹ is raised to that. Estimated vibrations come from a rule of ours, which turns a gas's rigid motions into soft vibrations and is fitted to calculated ones, so their prefactors are only typical ones. On 919 calculated states, most of them outside that fit, it misses the free energy's thermal part by 12% on average (about 13-fold in a rate at 280 °C), and by far more with bulky ligands, so it's shifted to match a like calculated state where there is one. Every site is taken to cover 0.2 nm², to match the calculated one, to ignore its neighbours and to trap each molecule that strikes it while it's empty. Desorption follows from that by detailed balance. “At once” marks a constant over kT/h, about 10¹³ s⁻¹, where this theory fails and no spread is given. A reaction's rate is how fast an unreacted site is converted for good, if that were its only reaction. A product can fall back until its by-product leaves, or until a further step uses it up, which is assumed to take a second. Only the time that a site spends unreacted is counted, so a rate can exceed that step's. A reaction with no barrier, whose product lies below the bound molecule, is taken straight from the gas, with no wait as that molecule, so its rate is an upper limit. The rate includes the wait for a molecule, so it can't exceed the collisions, and methods that all reach that limit may still differ on the barrier. Tunnelling, other conformers and a weakly bound molecule's free gliding are left out, so the spread isn't the whole error. These are single steps on an ideal face, and not rates of growth.", "celsius": [150, 250, 350], "pressures_Pa": {"precursor": 10}}, "surfaces": {"TaN(100)": {"is": "bare cubic TaN(100), distorted", "note": "Real cubic TaN has vacancies. This perfect, thin slab distorts, which lifts one top N in four and lowers the energy by about 0.17 eV for each top Ta. That pattern is this cell's, not a measured one, and an adsorbate can change it.", "work_function_eV": {"r²SCAN+rVV10": 3.34}}, "SiO₂": {"is": "amorphous SiO₂ with 4.1 OH per nm²", "note": "This is one patch of 1.5 nm² of one glass, whose sites differ from each other and from other patches'. It has strained small rings, and hollows about 5 Å deep.", "its_form_here": "These are the values of another form of the surface, 0.02 eV below the prepared one in r²SCAN+rVV10, to which it relaxed once a molecule was taken off.", "slab's_band_edges_from_the_vacuum_eV": {"r²SCAN+rVV10": {"highest_filled": -7.93, "lowest_empty": -1.73}, "HSE06-D3(BJ)": {"highest_filled": -8.87, "lowest_empty": -1.54}}}}, "precursor_on_the_clean_surfaces": {"TaN(100)": {"cell": "1.54 nm², 96 atoms before the gas, 3×3 k-points and 540 eV", "doubts": ["Some of these results are doubtful; see the notes after them."], "whole_molecule": {"held_by": "1 bond between its Hf and the face's N, 1 bond between its O and the face's Ta and 2 bonds between its C and the face's Ta", "shortest_distances_Å": {"its Hf to the face's N": 2.16, "its O to the face's Ta": 2.12, "its C to the face's Ta": 2.62}, "its_most_stretched_bond": "Hf–O, by 19%", "bader_charge_of_the_bound_molecule_e": -0.16, "binding_energy_eV": {"r²SCAN+rVV10": -2.33, "rev-vdW-DF2": -1.8, "optB88-vdW": -2.07, "spread": "0.53 eV (23%)"}, "vibrations": "calculated", "desorption": {"log10_prefactor_per_second_at_250_C": 21.5, "log10_rate_constant_per_second": {"r²SCAN+rVV10": [-5.1, 0.0, 3.4], "rev-vdW-DF2": [1.1, 5.0, 7.6], "optB88-vdW": [-2.1, 2.5, 5.5], "spread": [6.2, 5.0, 4.2]}}}, "fastest_reaction_by_r²SCAN+rVV10_at_250_C": {"equation": "Hf(MeCp)₂Me(OMe) → Hf(MeCp)₂(OMe)* + Me*", "doubts": ["Some of these results are doubtful; see the notes after them."], "sort": "scission of its Hf–Me bond", "bader_charge_of_the_gas's_atoms_at_its_end_e": -0.18, "reaction_energy_eV": {"r²SCAN+rVV10": -2.75, "rev-vdW-DF2": -2.12, "optB88-vdW": -2.43, "spread": "0.63 eV (23%)"}, "vibrations": "calculated", "notes_on_the_results": {"doubts": ["No barrier was found on the path to its product, so its rate is an upper limit."]}}, "log10_rate_of_the_fastest_reaction_per_site_per_second": {"r²SCAN+rVV10": [4.1, 4.1, 3.7], "rev-vdW-DF2": [4.1, 2.2, -1.0], "optB88-vdW": [4.1, 4.0, 1.5], "spread": [0.0, 1.9, 4.7]}, "notes_on_the_results": {"doubts": ["The single point of the bound molecule has a force of 0.13 eV/Å, where the run that made its structure had 0.03. That run had no spin, and the single point has moments.", "The program warned of the electronic state or energy of the bound molecule (changed order)."]}}, "SiO₂": {"cell": "1.45 nm², 101 atoms before the gas, 1×1 k-points and 540 eV", "whole_molecule": {"held_by": "1 hydrogen bond between its O and the face's H", "shortest_distances_Å": {"its O to the face's H": 1.56}, "its_most_stretched_bond": "Hf–O, by 4%", "bader_charge_of_the_bound_molecule_e": 0.09, "binding_energy_eV": {"r²SCAN+rVV10": -1.55, "rev-vdW-DF2": -1.45, "optB88-vdW": -1.84, "HSE06-D3(BJ)": -1.7, "ωB97M-V": -1.61, "spread": "0.39 eV (25%)"}, "vibrations": "calculated", "desorption": {"log10_prefactor_per_second_at_250_C": 20.0, "log10_rate_constant_per_second": {"r²SCAN+rVV10": [2.6, 6.0, 8.2], "rev-vdW-DF2": [3.8, 6.9, 9.0], "optB88-vdW": [-0.9, 3.1, 5.8], "HSE06-D3(BJ)": [0.8, 4.5, 6.9], "ωB97M-V": [1.9, 5.4, 7.7], "spread": [4.7, 3.8, 3.2]}}}, "fastest_reaction_by_r²SCAN+rVV10_at_250_C": {"equation": "O–H* + Hf(MeCp)₂Me(OMe) → O–Hf(MeCp)₂(OMe)* + CH₄", "doubts": ["Some of these results are doubtful; see the notes after them."], "sort": "exchange of its Me with the face's O–H", "lengths_at_its_top_Å": {"O–H, parting": 1.29, "Hf–C, parting": 2.41, "H–C, forming": 1.38, "Hf–O, forming": 3.57}, "barrier_eV": {"r²SCAN+rVV10": 0.81, "rev-vdW-DF2": 0.73, "optB88-vdW": 0.78, "HSE06-D3(BJ)": 0.91, "ωB97M-V": 1.0, "spread": "0.27 eV (33%)"}, "top_eV": {"r²SCAN+rVV10": -0.73, "rev-vdW-DF2": -0.72, "optB88-vdW": -1.06, "HSE06-D3(BJ)": -0.8, "ωB97M-V": -0.61, "spread": "0.45 eV (62%)"}, "reaction_energy_with_the_by_product_in_the_gas_eV": {"r²SCAN+rVV10": -2.88, "rev-vdW-DF2": -2.74, "optB88-vdW": -3.15, "HSE06-D3(BJ)": -2.94, "ωB97M-V": -2.95, "spread": "0.41 eV (14%)"}, "desorption_barrier_of_the_by_product_eV": "The products lie under 0.1 eV higher apart than where the path ended, which may be a strained state.", "vibrations": "calculated and estimated", "log10_prefactor_per_second_at_250_C": 12.4, "notes_on_the_results": {"doubts": ["Another proposed path, which might be lower, came to nothing in DFT."]}}, "log10_rate_of_the_fastest_reaction_per_site_per_second": {"r²SCAN+rVV10": [3.4, 3.3, 2.2], "rev-vdW-DF2": [3.9, 3.1, 2.1], "optB88-vdW": [3.7, 4.1, 4.0], "HSE06-D3(BJ)": [2.4, 3.6, 2.7], "ωB97M-V": [2.5, 2.9, 1.7], "spread": [1.5, 1.2, 2.3]}, "other_reactions": [{"equation": "O–H* + Hf(MeCp)₂Me(OMe) → O–Hf(MeCp)₂Me* + MeOH", "r²SCAN+rVV10": {"top_eV": -0.81, "reaction_energy_with_the_by_product_in_the_gas_eV": -1.07}}]}}, "comparison": {"about": "These are calculated steps on ideal slabs, and no forecast of whether or where a film grows, even where the methods agree. A rule that we built on such steps called 22 of 50 published cases of selective deposition rightly (44%), where always saying “no selectivity” gets 25. What follows comes from the same states as the rates above. The precursor's uptake is how often an empty site gains it for at least a second. Where the bound molecule stays that long, every collision is assumed to count, less any that a calculated saddle before that state turns back. Otherwise it's the collisions times the chance of its likeliest reaction that leaves its central atom there. It has a range where a product can fall back or carry that atom off, or where the whole molecule, if it ignored its neighbours, would fill most sites but leaves within a second, as the further step that uses that state up takes a second or no time. Where r²SCAN+rVV10 has a by-product leave within that second, its calculated exit is the further step, and gives no range.", "log10_of_the_precursor's_uptake_on_TaN(100)_over_that_on_SiO₂": {"r²SCAN+rVV10": [0.1, 0.8, 1.5], "rev-vdW-DF2": [0.1, "-1.0 to 0.9", "-3.1 to 1.9"], "optB88-vdW": [0.0, 0.0, "-2.5 to 0.1"], "spread": [0.1, 1.8, 4.6]}, "at_250_C": "By r²SCAN+rVV10, on TaN(100) the precursor binds by 2.3 eV and stays, and is assumed to be taken up at every collision, which is an upper limit, as any barrier on its way in is left out. On SiO₂ the precursor is taken up by reacting (O–H* + Hf(MeCp)₂Me(OMe) → O–Hf(MeCp)₂(OMe)* + CH₄), at about 10^3 s⁻¹. Its calculated uptake is within tenfold on the two by r²SCAN+rVV10 and optB88-vdW, but left undecided between the two by rev-vdW-DF2. It's over 1 s⁻¹ on both by all 3 methods."}, "run_times": {"about": "Measured hours of all the calculations that this pair draws on, most of which other records share. A card is a GPU.", "programs": ["dft", "dft", "PET-MAD-S 1.6.0", "simple-dftd3 1.7"], "r²SCAN+rVV10": {"core_hours": 1105.66}, "rev-vdW-DF2": {"core_hours": 25.56}, "optB88-vdW": {"core_hours": 33.78}, "HSE06-D3(BJ)": {"core_hours": 0.08, "card_hours": 0.05}, "ωB97M-V": {"core_hours": 0.22, "card_hours": 0.12}, "searches, and other runs": {"core_hours": 237.02, "card_hours": 0.09}}}